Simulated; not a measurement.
{"formula": "Fe3PtAs4", "space_group": "Pm", "property": "electric field gradients and quadrupole couplings", "method": {"name": "r²SCAN", "program": "dft", "known_error": "In our tests on 74 crystals, none a known magnet or with a U, 83 quadrupole couplings lay typically 10% from the measured ones, but small ones can be far off, and in four salts with nearly degenerate d orbitals Fe's Mössbauer splittings were mostly 1.6 to 3 times too large."}, "notes": ["The gradients are for atoms at rest. Vzz is the tensor's principal value of largest size. A coupling is the size of eQVzz/h, for the isotope's tabulated quadrupole moment Q (Stone, IAEA, INDC(NDS)-0833, 2021). A site's number counts its element's sites in the structure's order.", "Spin–orbit coupling is left out, which can move the gradients at and beside Pt. In our tests it moved some heavy elements' by next to nothing, and Bi's in Bi₂Se₃ by over half.", "The gradients are those of the magnetic state, whose order, uneven filling of the orbitals or slight distortion can give a site a gradient or an asymmetry that the structure's symmetry forbids. Where it makes a site's atoms differ, the largest is given. An NQR line leaves out the hyperfine field of that order, which would split it.", "The remaining notes are on the crystal's structure and ground state.", "r²SCAN puts the magnetic metals Cr, Fe and Co too low in energy beside many of their compounds, so one that has been made can seem unstable, most of all where that element is among its competing phases.", "r²SCAN can give a metal moments that are too large, or that the real one lacks, and can choose the wrong order."], "caution": "Some of these results are doubtful; see the notes after them.", "structure": {"cell": {"a": 5.556, "b": 3.549, "c": 6.228, "beta": 89.74}, "sites": [["Fe", "1a", 0, 0, 0], ["Fe", "1a", 0.4997, 0, 0.898], ["Fe", "1b", 0.5133, 0.5, 0.5098], ["Pt", "1b", 0.0143, 0.5, 0.4061], ["As", "1a", 0.3165, 0, 0.2715], ["As", "1a", 0.7971, 0, 0.6289], ["As", "1b", 0.2189, 0.5, 0.788], ["As", "1b", 0.7046, 0.5, 0.1145]], "relaxed_in": "r²SCAN", "starting_structure": "a guess, made by putting other elements into another crystal's structure, and relaxing or resizing it with learned potentials"}, "values": {"sites": {"Fe1": {"Vzz_1e21_V_per_m2": 3.99, "asymmetry": 0.59}, "Fe2": {"Vzz_1e21_V_per_m2": -4.64, "asymmetry": 0.22}, "Fe3": {"Vzz_1e21_V_per_m2": -4.73, "asymmetry": 0.44}, "Pt": {"Vzz_1e21_V_per_m2": null}, "As1": {"Vzz_1e21_V_per_m2": -14.6, "asymmetry": 0.21, "Vzz_axis": "at 12° to its shortest bond (to Fe)", "isotope": "75As", "quadrupole_coupling_size_MHz": 109, "highest_NQR_line_MHz": 55.1}, "As2": {"Vzz_1e21_V_per_m2": -4.56, "asymmetry": 0.5, "Vzz_axis": "at 34° to its shortest bond (to Fe)", "isotope": "75As", "quadrupole_coupling_size_MHz": 34.3, "highest_NQR_line_MHz": 17.8}, "As3": {"Vzz_1e21_V_per_m2": 12.4, "asymmetry": 0.48, "Vzz_axis": "at 87° to its shortest bond (to Fe)", "isotope": "75As", "quadrupole_coupling_size_MHz": 93.1, "highest_NQR_line_MHz": 48.3}, "As4": {"Vzz_1e21_V_per_m2": 5.06, "asymmetry": 0.84, "Vzz_axis": "at 88° to its shortest bond (to Pt)", "isotope": "75As", "quadrupole_coupling_size_MHz": 38.0, "highest_NQR_line_MHz": 21.1}}}, "ground_state": {"method": "r²SCAN", "program": "dft", "energy_above_hull_meV_per_atom": 166, "magnetic_order": "ferrimagnetic", "kind_of_order_is_decided_in_this_method": false}, "notes_on_the_results": {"notes": ["In 10²¹ V/m², Vzz comes out as −5.11 (asymmetry 0.57) at Pt. That isn't given as a value, since it's what is left of large parts that cancel, on which our codes have disagreed.", "By Löwdin's projections, As1's p orbital along the axis of Vzz holds 1.35 electrons, and the two across it 1.15 each on average; As3's p orbital along the axis of Vzz holds 1.15 electrons, and the two across it 1.31 each on average; As4's p orbital along the axis of Vzz holds 1.20 electrons, and the two across it 1.27 each on average. These counts move charge from anions to cations, so they compare only between sites with like neighbours, and to about 0.03 electron. In our tests such counts followed large changes of a gradient, but not always those of about 10%.", "At Fe1, Fe2 and Fe3, a coarser mesh of k-points may change the gradient by up to a quarter, or by 0.04 × 10²¹ V/m² where it is small.", "Where the asymmetry is near 1, Vzz's sign and axis say little.", "The remaining notes are on the crystal's structure and ground state.", "The magnetic order is undecided, since the lowest states are too close to rank with confidence.", "Against the structure on which the magnetic orders were first compared, the lowest one's relaxation strains the crystal by up to 1.7% and shifts atoms by up to 0.08 Å."]}, "run_times": {"this_property": ["r²SCAN single point with electric field gradients, 2 runs (8 atoms, spin-polarised): 5.4 min (1,456 k-points) and 13 min (3,300 k-points) on 16 vCPUs (Intel Xeon).", "r²SCAN single point (8 atoms, 672 k-points, spin-polarised): 2.9 min on 16 vCPUs (Intel Xeon).", "Together these used 5.7 vCPU-hours."]}}